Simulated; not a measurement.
{"formula": "Ag2Au4In3", "space_group": "C2/m", "property": "optical response and colour of a metal", "method": {"name": "r²SCAN", "program": "dft", "known_error": "In our tests on 21 metals, its reflectance near 633 nm missed the measured one by 4 percentage points in the median, but by 19 to 28 in copper, TiN and AuAl₂, and in an earlier test by 38 in VN."}, "notes": ["The spectrum is that of independent particles, without local fields or spin–orbit coupling. The free electrons' damping isn't calculated, but taken as 0.1 eV. The transitions between bands are smeared by 0.1 eV, and their lifetimes, which would smooth peaks and dips, are left out.", "A reflectance is a flat surface's at normal incidence, and the colour is that of its mirror reflection in daylight. They and ε are means over polarisations. The film is free-standing and has that mean ε, and the sunlight is AM1.5G. The sphere is far smaller than the wavelength, and a value for a range is a mean over photon energy.", "r²SCAN puts the filled d bands of Ag and Au too high, so any transitions from them begin too low, in a true metal by some tenths of an eV.", "The lowest plasmon is taken as the first energy at which ε₁ rises through zero with an ε₂ under 2, or under 5 if that zero is sharp. The strongest peak of energy loss can lie far higher. Over 8 eV ε₁ often grazes zero, so the plasmon can be many eV wide, and another zero could have counted. Its energy hasn't been tested against measurement."], "structure": {"cell": {"a": 9.307, "b": 3.732, "c": 10.465, "beta": 97.85}, "sites": [["Ag", "4i", 0.3585, 0, 0.7823], ["Au", "4i", 0.1294, 0, 0.4356], ["Au", "4i", 0.3166, 0, 0.0947], ["In", "2a", 0, 0, 0], ["In", "4i", 0.3979, 0, 0.3535]], "relaxed_in": "r²SCAN", "starting_structure": "a calculated one from the Alexandria database"}, "values": {"unscreened_plasma_energy_of_free_electrons_eV": 6.45, "least_unscreened_plasma_energy_over_polarisations_eV": 6.04, "polarisation_of_plasmon_and_onset": "in the direction in which the crystal conducts best", "lowest_plasmon_eV": 9.78, "interband_onset_eV": null, "reflectance_percent": {"450 nm": 75, "550 nm": 76, "633 nm": 75, "650 nm": 75}, "permittivity_at_633_nm": {"ε1": -20, "ε2": 22}, "interband_ε2": {"0.5 eV": 83, "0.75 eV": 59, "1 eV": 49, "1.25 eV": 36, "1.5 eV": 29, "2 eV": 21, "3 eV": 6.9, "5 eV": 3.5}, "plasmonic_quality_−ε1/ε2_at_633_nm": 0.91, "colour_CIELAB": {"L*": 90, "a*": -1, "b*": 1, "C*": 2}, "sunlight_absorbed_by_an_opaque_piece_percent": 23, "daylight_through_a_10_nm_film_percent": 20, "width_of_hyperbolic_range_eV": 0.0, "absorption_of_a_small_sphere_in_water_um2_per_um3": {"400 to 700 nm": 13, "700 to 1350 nm": 2.9}, "mean_interband_ε2_from_800_to_2500_nm": 49}, "ground_state": {"method": "r²SCAN", "program": "dft", "energy_above_hull_meV_per_atom": 55, "magnetic_order": "none"}, "notes_on_the_results": {"notes": ["The free electrons' plasma energy is 6.45 eV (7.2 nearly perpendicular to the bc plane, 6.0 at 6° from c and 6.0 along b). The plasmon is given for light polarised in the direction in which the crystal conducts best. With the transitions between bands, the lowest plasmon lies at 9.78 eV, where that polarisation's ε₁ rises through zero and ε₂, with the free electrons' part, is 1.8.", "For light polarised in the direction in which the crystal conducts best, the ε₂ of the transitions between bands is already over 1 at 0.3 eV, the lowest energy that is looked at, so no onset is given. A clear window, in which it stays under 1 just above the plasmon, is looked for only where the plasmon lies under 5 eV.", "At 633 nm, depending on the polarisation, the reflectance runs from 72 to 78%, a contrast of 6 points.", "The absorption of a small sphere of it in water has no strong, clear peak between 0.5 and 5 eV, but rises to 121 μm² per μm³ by 5 eV. The sphere's plasmon needs ε₁ near −3.5 and a small ε₂."]}, "run_times": {"this_property": ["r²SCAN single point with independent-particle optics (9 atoms, 384 k-points, 192-point k-mesh for the optics, 131 bands, k·p interpolation between the k-points): 56 s on 16 vCPUs (AMD EPYC)."]}}